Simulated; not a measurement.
{"formula": "Pb3O(OH)2I2", "space_group": "C2/m", "property": "refractive index and optical absorption", "method": {"name": "r²SCAN by independent particles, moved to HSE06's gap, without excitons, local fields, phonons or spin–orbit coupling", "program": "dft", "known_error": "In our tests on 54 crystals with direct gaps over 1.2 eV, it missed the refractive index measured below the gap by 3% on average, while Abbe numbers were about a quarter too high, and absorption near the edge was often only half the measured."}, "notes": ["If p, d or f levels of Pb and I form a band edge, spin–orbit coupling mixes them, which can brighten a weak or forbidden transition, though not one that parity forbids, and can shrink the spread between polarisations.", "The onsets share the error of HSE06's gap. In our tests on ten halides of Tl or Pb, HSE06 without spin–orbit coupling missed the measured gap by 0.3 eV on average, either way.", "In our tests on five halides of Tl or Pb, HSE06's gap with the coupling was 0.4 to 1.0 eV narrower than the measured one.", "Coordinates of k are in the reciprocal axes of the conventional cell.", "The remaining notes are on the crystal's structure and ground state.", "The gap in r²SCAN is typically 20 to 30% too narrow, by our tests.", "With spin–orbit coupling a gap in r²SCAN is usually too narrow, so it needn't be nearer the real one than the gap without."], "caution": "Some of these results are doubtful; see the notes after them.", "values": {"refractive_index_at_long_wavelengths": 2.19, "electronic_permittivity": 4.8, "refractive_index_at_589_nm": 2.31, "refractive_index_at_589_nm_by_polarisation": {"at 29° from a": 2.16, "along b": 2.29, "at 13° from c": 2.47}, "birefringence_at_long_wavelengths": 0.242, "birefringence_at_589_nm": 0.312, "abbe_number": 13, "onset_of_direct_absorption_at_1_per_μm_eV": 3.46, "onset_above_band_gap_eV": 0.3, "onset_of_direct_absorption_at_10_per_μm_eV": 4.0, "direct_absorption_at_589_nm_per_μm": 0, "efficiency_of_an_ideal_solar_cell_0.5_μm_thick_by_direct_absorption_percent": 1.3}, "structure": {"cell": {"a": 13.623, "b": 6.027, "c": 12.373, "beta": 106.72}, "sites": [["Pb", "4i", 0.0613, 0, 0.889], ["Pb", "4i", 0.2027, 0, 0.351], ["Pb", "4i", 0.3818, 0, 0.8866], ["O", "4g", 0, 0.2485, 0], ["O", "8j", 0.0717, 0.238, 0.2486], ["H", "8j", 0.0362, 0.3018, 0.2984], ["I", "4i", 0.1549, 0, 0.5942], ["I", "4i", 0.2879, 0, 0.1331]], "relaxed_in": "r²SCAN", "starting_structure": "a calculated one from the Open Quantum Materials Database"}, "ground_state": {"method": "r²SCAN", "program": "dft", "energy_above_hull_meV_per_atom": 15, "magnetic_order": "none"}, "notes_on_the_results": {"notes": ["Every transition is moved up by 0.46 eV, which makes the least direct gap 3.42 eV, as in HSE06. The band gap in HSE06 is 3.17 eV, and without phonons nothing is absorbed between the two.", "The transition across r²SCAN's least direct gap, at the zone-boundary point k = (0, 0, 0.5), is weak: its Kane energy 2|p|²/m is 0.89 eV, as a mean over polarisations. The first transition at that point whose mean Kane energy is 1 eV or more lies 0.76 eV higher.", "Some polarisation reaches 1 per μm at 3.43 eV, and at 3.94 eV all of them do, a spread of 0.51 eV. The first polarisation lies at 27° from a and the last along b, 90° apart.", "Up to 10 eV, the mean ε₂, smoothed, has a peak of 8.2 at 5.1 eV.", "Sunlight (AM1.5G) offers 1.1 mA/cm² above the band gap of 3.17 eV, of which a film 500 nm thick on a mirror, with no reflection at its front, absorbs 0.5 by direct transitions. With only the radiative loss of a perfect absorber with that gap, a film's efficiency would be 1.3%.", "Spin–orbit coupling, which is left out, narrows the least direct gap by 0.36 eV, and may move the onsets by as much. A solar cell's efficiency could be far from this one."]}, "run_times": {"this_property": ["HSE06 single point with band energies (20 atoms, 24 k-points, bands at 5 k-points): 33 s on 32 vCPUs (AMD EPYC).", "r²SCAN single point with independent-particle optics, 2 runs (20 atoms, 48 k-points): 45 s (1 k-point for the optics, 40 empty bands) and 24 min (89 empty bands) on 4 vCPUs (AMD EPYC).", "Together these used 2.0 vCPU-hours."]}}